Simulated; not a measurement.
{"formula": "YAl3N4", "space_group": "Cm", "property": "a dopant's or impurity's charge states, levels and formation energy", "of": {"defect": "Rh on Al's site", "site": ["Al", "2a", 0.7508, 0, 0.414]}, "series": ["Guests on Al's site in YAl3N4 (Cm)", "Rh on Al's site in different crystals"], "results": {"r²SCAN": {"method": {"name": "r²SCAN supercell at one k-point, searched from several starting structures in PBEsol, corrected for its size, and set against HSE06's band edges, with the energies of the states that are stable or nearly so from a larger supercell of 144 atoms", "program": "VASP 6.6.1 for the supercells and the alignment of the band edges, and our DFT code for the host's permittivities, gap in HSE06 and competing phases, with our own scripts for the search, the relaxations and the size correction", "known_error": "As it's run here, against 33 measured levels of 4d and 5d metals on a site (21 in Si or Ge), this method was 0.18 eV off on average, or 14% of the gap (35% at worst), and mostly too high, where guessing mid-gap is 26% off. Any that it didn't find in the gap (5) count as at its edge. That passed our mark. The tests of the method as it's run here weren't blind: the calculation, and our rules for which values count, were refined after results on those cases had been seen, though nothing was fitted to them. Formation energies were checked only for 8 interstitial 3d metals in Si, and were 0.43 eV (16%) from measured ones on average, and mostly too low.", "formation_energies": "They are VASP's, all lowered by 0.03 eV, which is our DFT code's difference from it on single points at a charge of 0, each with its own elements. That is because VASP's PAW files here are lighter."}, "values": {"host_band_gap_in_HSE06_eV": 3.71, "stable_charges": [2, 1, 0, -1, -2], "transition_levels": [{"charges": "+2/+1", "above_valence_band_eV": 0.75, "below_conduction_band_eV": 2.96}, {"charges": "+1/0", "above_valence_band_eV": 1.5, "below_conduction_band_eV": 2.21}, {"charges": "0/-1", "above_valence_band_eV": 2.33, "below_conduction_band_eV": 1.38}, {"charges": "-1/-2", "above_valence_band_eV": 3.1, "below_conduction_band_eV": 0.61}], "formation_energy_with_fermi_level_at_valence_band_top_eV": {"+2": 1.02, "+1": 1.78, "0": 3.28, "-1": 5.61, "-2": 8.72, "-3": 12.45, "-4": 16.54}, "formation_energy_with_fermi_level_in_mid_gap_eV": 3.28, "growth_for_these_energies": {"favours_the_defect": "most", "chemical_potentials_from_elements_at_0_K_eV": {"Rh": -0.1, "Al": -2.23}, "in_equilibrium_with": ["the phases into which the crystal would decompose, in its place", "N₂ gas at 1000 K and 1 bar", "solid RhAl from the Materials Project", "solid AlN from the Materials Project"]}, "unpaired_electrons": {"+2": 0, "+1": 1, "0": null, "-1": null, "-2": null}, "capture_of_a_carrier": {"charge_before": 1, "captures": "electron", "zero_phonon_line_eV": 2.21, "relaxation_energy_eV": 0.6, "mean_phonon_energy_meV": 71, "huang_rhys_factor": 8.4, "classical_barrier_to_nonradiative_capture_eV": 1.08, "emission_peak_if_radiative_eV": 1.61, "emission_width_at_300_K_eV": 0.52}}, "bader_charges": {"method": "Bader's partition of r²SCAN's density in our DFT code, on VASP's structures and spins, in units of e. They are usually much smaller than formal charges.", "by_the_cell's_charge": {"+2": {"guest": 0.46, "atom_that_it_replaces": 2.48, "nearest_neighbours": [{"element": "N", "count": 3, "mean_charge": -1.6, "in_the_perfect_crystal": -2.37}]}, "+1": {"guest": 0.93, "atom_that_it_replaces": 2.48, "nearest_neighbours": [{"element": "N", "count": 4, "mean_charge": -1.85, "in_the_perfect_crystal": -2.36}]}, "0": {"atom_that_it_replaces": 2.48, "nearest_neighbours": [{"element": "N", "count": 4, "mean_charge": -1.98, "in_the_perfect_crystal": -2.36}]}, "−1": {"guest": 0.61, "atom_that_it_replaces": 2.48, "nearest_neighbours": [{"element": "N", "count": 4, "mean_charge": -2.08, "in_the_perfect_crystal": -2.36}]}, "−2": {"guest": 0.24, "atom_that_it_replaces": 2.48, "nearest_neighbours": [{"element": "N", "count": 4, "mean_charge": -2.15, "in_the_perfect_crystal": -2.36}]}}}, "second_code": {"method": "Our DFT code repeated the stable states in r²SCAN as single points on VASP's structures and spins, with its own PAW files and its own energies of the elements. It then searched each for a lower electronic state, with the spin free and the atoms held. The structures, the band edges, any change in a larger supercell and any hydrogen-like estimate are taken from the first calculation, so those aren't checked.", "levels_above_valence_band": {"(+2/+1)": {"VASP_eV": 0.75, "difference_as_percent_of_the_gap": 1.0}, "(+1/0)": {"VASP_eV": 1.5, "dft_eV": 1.51, "difference_as_percent_of_the_gap": 0.3}, "(0/−1)": {"VASP_eV": 2.33, "dft_eV": 2.32, "difference_as_percent_of_the_gap": -0.4}, "(−1/−2)": {"VASP_eV": 3.1, "dft_eV": 3.09, "difference_as_percent_of_the_gap": -0.3}}, "formation_energy_from_the_elements_in_mid_gap": {"VASP_eV": 5.43, "dft_eV": 5.4, "difference_as_percent": -0.5}, "search_by_charge": {"+2": "It found no state more than 0.05 eV lower.", "+1": "It found no state more than 0.05 eV lower.", "0": "It found no state more than 0.05 eV lower.", "−1": "It found no state more than 0.05 eV lower.", "−2": "It found no state more than 0.05 eV lower."}}, "g0w0": {"method": "Our DFT code ran G₀W₀ from r²SCAN, without spin–orbit coupling, on the host's own cell, with a k-mesh of 4×3×4, and on the defect's closed shells, with the supercell's 72 sites and one k-point. A closed shell's quasiparticle gives the level with the atoms held, and our own code corrects that for the cell's size, taking its charge as a point. VASP's energy of the relaxation that follows is added where an electron leaves, and subtracted where one arrives. A level that takes several electrons at once is the mean of its steps. These levels weren't converged in the cell's size or checked against measurements, and a d or f level can depend strongly on the functional from which G₀W₀ starts.", "host's_gap_eV": 4.09, "levels": {"(+2/+1)": {"r²SCAN's_level_as_percent_of_HSE06's_gap": 20, "G₀W₀'s_level_above_its_valence_band_eV": 0.7, "as_percent_of_its_gap": 17, "steps": [{"from_charge": 2, "to_charge": 1, "G₀W₀'s_level_with_the_atoms_held_eV": 2.27, "r²SCAN's_relaxation_energy_eV": 1.53, "change_in_a_larger_supercell_eV": -0.04}]}}}}, "HSE06": {"method": {"name": "HSE06 supercell at one k-point, with the atoms relaxed from where r²SCAN left them after a search in PBEsol, and corrected for its size, with r²SCAN's changes of energy in a larger supercell of 144 atoms", "program": "Our DFT code, after the semilocal runs in VASP 6.6.1, with our own scripts for the search, the relaxations and the size correction", "known_error": "As it's run here, against 33 measured levels of 4d and 5d metals on a site (21 in Si or Ge), this method was 0.12 eV off on average, or 10% of the gap (32% at worst), and mostly too high, where guessing mid-gap is 26% off. Any that it didn't find in the gap (6) count as at its edge. That passed our mark. The tests of the method as it's run here weren't blind: the calculation, and our rules for which values count, were refined after results on those cases had been seen, though nothing was fitted to them."}, "values": {"host_band_gap_eV": 3.73, "stable_charges": [2, 1, 0, -1, -2], "transition_levels": [{"charges": "+2/+1", "above_valence_band_eV": 0.8, "below_conduction_band_eV": 2.93}, {"charges": "+1/0", "above_valence_band_eV": 1.28, "below_conduction_band_eV": 2.45}, {"charges": "0/-1", "above_valence_band_eV": 2.14, "below_conduction_band_eV": 1.59}, {"charges": "-1/-2", "above_valence_band_eV": 3.01, "below_conduction_band_eV": 0.72}], "capture_of_a_carrier": {"charge_before": -1, "captures": "hole", "zero_phonon_line_eV": 2.14, "relaxation_energy_eV": 0.73, "mean_phonon_energy_meV": 64, "huang_rhys_factor": 11.5, "classical_barrier_to_nonradiative_capture_eV": 0.68, "emission_peak_if_radiative_eV": 1.41, "emission_width_at_300_K_eV": 0.55}}}, "DD-RSH-CAM": {"method": {"name": "DD-RSH-CAM supercell at one k-point, with the atoms relaxed from where r²SCAN left them after a search in PBEsol, and corrected for its size, with r²SCAN's changes of energy in a larger supercell of 144 atoms", "program": "Our DFT code, after the semilocal runs in VASP 6.6.1, with our own scripts for the search, the relaxations and the size correction", "known_error": "As it's run here, against 31 measured levels of 4d and 5d metals on a site (21 in Si or Ge), this method was 0.17 eV off on average, or 13% of the gap (32% at worst), and mostly too high, where guessing mid-gap is 25% off. Any that it didn't find in the gap (6) count as at its edge. That passed our mark. It gave no value for 2 more. The tests of the method as it's run here weren't blind: the calculation, and our rules for which values count, were refined after results on those cases had been seen, though nothing was fitted to them."}, "values": {"host_band_gap_eV": 4.26, "stable_charges": [2, 1, 0, -1, -2], "transition_levels": [{"charges": "+2/+1", "above_valence_band_eV": 1.12, "below_conduction_band_eV": 3.14}, {"charges": "+1/0", "above_valence_band_eV": 1.49, "below_conduction_band_eV": 2.77}, {"charges": "0/-1", "above_valence_band_eV": 2.3, "below_conduction_band_eV": 1.96}, {"charges": "-1/-2", "above_valence_band_eV": 3.58, "below_conduction_band_eV": 0.68}], "capture_of_a_carrier": {"charge_before": -1, "captures": "hole", "zero_phonon_line_eV": 2.3, "relaxation_energy_eV": 0.79, "mean_phonon_energy_meV": 62, "huang_rhys_factor": 12.6, "classical_barrier_to_nonradiative_capture_eV": 0.73, "emission_peak_if_radiative_eV": 1.52, "emission_width_at_300_K_eV": 0.57}}}}, "formation_energy_from_the_elements_in_mid_gap": {"about": "The guest comes from its element at 0 K, and any atom that it replaces returns to its own, so no compound limits their chemical potentials. The Fermi level is in the middle of HSE06's gap, and each method has its own lowest charge there. The elements have r²SCAN's structures and magnetic orders in each method, but for weak moments and moves worth under 0.05 eV, and any change that r²SCAN found in a larger supercell is added in each. Unless it's noted otherwise, the r²SCAN and rev-vdW-DF2 values are VASP's, shifted by our DFT code's difference from it on single points in r²SCAN. The HSE06 value comes from the same code and supercells as its levels, with no dispersion forces. The rev-vdW-DF2 value comes from single points in VASP on r²SCAN's structures and spins, at each charge within 0.5 eV of the lowest in r²SCAN. HSE06's and rev-vdW-DF2's formation energies haven't been checked against measurements. HSE06's value rests on elemental Rh, and a hybrid is poorly suited to a metal with partly filled d bands.", "r²SCAN": {"program": "VASP, shifted towards our DFT code", "charge": 0, "energy_eV": 5.4}, "HSE06": {"program": "our DFT code", "charge": 0, "energy_eV": 5.08, "by_charge_with_fermi_level_at_valence_band_top_eV": {"+2": 2.99, "+1": 3.8, "0": 5.08, "−1": 7.22, "−2": 10.23}}, "rev-vdW-DF2": {"program": "VASP, shifted towards our DFT code", "charge": 0, "energy_eV": 5.47}, "agreement": {"on_the_sign": "they agree", "spread_eV": 0.39, "spread_as_percent_of_the_mean_size": 7}}, "explaining_quantities": {"about": "These are for the first supercell, and the charges that came out stable, except those whose energy is only an estimate. Each functional relaxes from the last one's structure, and stops once it's predicted to gain under 8 meV more (16 in r²SCAN, after its first step), so distances may be a few hundredths of an Å off its own minimum, or still the last one's. One k-point can split bonds that should be equal, by as much as 6% for a soft centre in a narrow gap, and so a splitting of that size doesn't show a real distortion. A guest's move off its site may be false too. Orbitals are Kohn–Sham ones at the supercell's one k-point, which misses the band edges, and count from that functional's own valence-band top with no correction for the cell's charge, so they aren't transition levels. The nearest atoms needn't all be bonded.", "host_band_edges_on_r²SCAN's_structure_with_the_mean_potentials_aligned": {"r²SCAN": {"valence_band_top_eV": 0.0, "conduction_band_bottom_eV": 2.99}, "HSE06": {"valence_band_top_eV": -0.67, "conduction_band_bottom_eV": 3.04}}, "host_static_permittivity_in_r²SCAN_principal_values": [9.7, 9.8, 11.6], "r²SCAN": {"moments_and_shares": "within VASP's atomic spheres", "nearest_atoms_of_the_replaced_atom_Å": {"N": [1.86, 1.95, 2.0, 2.0]}, "by_charge": {"+2": {"nearest_atoms_Å": {"N": [1.81, 2.0, 2.0, 2.69]}, "guest_off_its_site_Å": 0.57, "largest_move_of_a_host_atom_Å": 1.28, "the_cell's_moment_μB": 0, "highest_filled_orbital": {"eV": -0.12, "percent_on_the_guest": 31}, "lowest_empty_orbital": {"eV": 1.71, "percent_on_the_guest": 50}}, "+1": {"nearest_atoms_Å": {"N": [1.91, 2.09, 2.09, 2.11]}, "guest_off_its_site_Å": 0.12, "largest_move_of_a_host_atom_Å": 0.19, "the_cell's_moment_μB": 1, "moment_on_the_guest_μB": 0.57, "highest_filled_orbital": {"eV": 0.39, "percent_on_the_guest": 50}, "lowest_empty_orbital": {"eV": 1.24, "percent_on_the_guest": 53}}, "0": {"is_settled": false, "nearest_atoms_Å": {"N": [1.98, 2.13, 2.21, 2.22]}, "guest_off_its_site_Å": 0.2, "largest_move_of_a_host_atom_Å": 0.25, "the_cell's_moment_μB": 2, "moment_on_the_guest_μB": 1.25, "highest_filled_orbital": {"eV": 0.86, "percent_on_the_guest": 48}, "lowest_empty_orbital": {"eV": 1.73, "percent_on_the_guest": 71}}, "-1": {"is_settled": false, "nearest_atoms_Å": {"N": [2.11, 2.22, 2.23, 2.26]}, "guest_off_its_site_Å": 0.11, "largest_move_of_a_host_atom_Å": 0.29, "the_cell's_moment_μB": 3, "moment_on_the_guest_μB": 1.93, "highest_filled_orbital": {"eV": 1.2, "percent_on_the_guest": 49}, "lowest_empty_orbital": {"eV": 2.12, "percent_on_the_guest": 75}}, "-2": {"is_settled": false, "nearest_atoms_Å": {"N": [2.12, 2.33, 2.34, 2.35]}, "guest_off_its_site_Å": 0.09, "largest_move_of_a_host_atom_Å": 0.38, "the_cell's_moment_μB": 2, "moment_on_the_guest_μB": 1.45, "highest_filled_orbital": {"eV": 1.71, "percent_on_the_guest": 74}, "lowest_empty_orbital": {"eV": 2.84, "percent_on_the_guest": 73}}}}, "HSE06": {"moments_and_shares": "Hirshfeld's and Voronoi's, in our DFT code", "nearest_atoms_of_the_replaced_atom_Å": {"N": [1.86, 1.95, 2.0, 2.0]}, "by_charge": {"+2": {"nearest_atoms_Å": {"N": [1.79, 1.98, 1.98, 2.67]}, "guest_off_its_site_Å": 0.57, "largest_move_of_a_host_atom_Å": 1.28, "the_cell's_moment_μB": 0, "highest_filled_orbital": {"eV": -0.13, "percent_on_the_guest": 3}, "lowest_empty_orbital": {"eV": 2.74, "percent_on_the_guest": 37}}, "+1": {"nearest_atoms_Å": {"N": [1.89, 2.05, 2.05, 2.08]}, "guest_off_its_site_Å": 0.12, "largest_move_of_a_host_atom_Å": 0.16, "the_cell's_moment_μB": 1, "moment_on_the_guest_μB": 0.57, "highest_filled_orbital": {"eV": 0.42, "percent_on_the_guest": 32}, "lowest_empty_orbital": {"eV": 2.3, "percent_on_the_guest": 42}}, "0": {"nearest_atoms_Å": {"N": [1.96, 2.1, 2.18, 2.19]}, "guest_off_its_site_Å": 0.19, "largest_move_of_a_host_atom_Å": 0.23, "the_cell's_moment_μB": 2, "moment_on_the_guest_μB": 1.28, "highest_filled_orbital": {"eV": 0.81, "percent_on_the_guest": 32}, "lowest_empty_orbital": {"eV": 2.84, "percent_on_the_guest": 40}}, "-1": {"nearest_atoms_Å": {"N": [2.12, 2.21, 2.21, 2.23]}, "guest_off_its_site_Å": 0.1, "largest_move_of_a_host_atom_Å": 0.27, "the_cell's_moment_μB": 3, "moment_on_the_guest_μB": 2.0, "highest_filled_orbital": {"eV": 1.18, "percent_on_the_guest": 34}, "lowest_empty_orbital": {"eV": 3.29, "percent_on_the_guest": 58}}, "-2": {"nearest_atoms_Å": {"N": [2.13, 2.31, 2.32, 2.34]}, "guest_off_its_site_Å": 0.09, "largest_move_of_a_host_atom_Å": 0.36, "the_cell's_moment_μB": 2, "moment_on_the_guest_μB": 1.49, "highest_filled_orbital": {"eV": 1.74, "percent_on_the_guest": 57}, "lowest_empty_orbital": {"eV": 4.05, "percent_on_the_guest": 49}}}}, "DD-RSH-CAM": {"moments_and_shares": "Hirshfeld's and Voronoi's, in our DFT code", "nearest_atoms_of_the_replaced_atom_Å": {"N": [1.86, 1.95, 2.0, 2.0]}, "by_charge": {"+2": {"nearest_atoms_Å": {"N": [1.77, 1.97, 1.98, 2.65]}, "guest_off_its_site_Å": 0.55, "largest_move_of_a_host_atom_Å": 1.3, "the_cell's_moment_μB": 0, "highest_filled_orbital": {"eV": -0.1, "percent_on_the_guest": 24}, "lowest_empty_orbital": {"eV": 3.64, "percent_on_the_guest": 34}}, "+1": {"nearest_atoms_Å": {"N": [1.9, 2.05, 2.05, 2.09]}, "guest_off_its_site_Å": 0.13, "largest_move_of_a_host_atom_Å": 0.16, "the_cell's_moment_μB": 1, "moment_on_the_guest_μB": 0.64, "highest_filled_orbital": {"eV": 0.27, "percent_on_the_guest": 26}, "lowest_empty_orbital": {"eV": 3.01, "percent_on_the_guest": 42}}, "0": {"nearest_atoms_Å": {"N": [1.95, 2.09, 2.19, 2.2]}, "guest_off_its_site_Å": 0.16, "largest_move_of_a_host_atom_Å": 0.23, "the_cell's_moment_μB": 2, "moment_on_the_guest_μB": 1.43, "highest_filled_orbital": {"eV": 0.62, "percent_on_the_guest": 25}, "lowest_empty_orbital": {"eV": 3.45, "percent_on_the_guest": 38}}, "-1": {"nearest_atoms_Å": {"N": [2.14, 2.22, 2.22, 2.24]}, "guest_off_its_site_Å": 0.09, "largest_move_of_a_host_atom_Å": 0.27, "the_cell's_moment_μB": 3, "moment_on_the_guest_μB": 2.17, "highest_filled_orbital": {"eV": 0.94, "percent_on_the_guest": 26}, "lowest_empty_orbital": {"eV": 4.36, "percent_on_the_guest": 57}}, "-2": {"nearest_atoms_Å": {"N": [2.18, 2.33, 2.33, 2.37]}, "guest_off_its_site_Å": 0.09, "largest_move_of_a_host_atom_Å": 0.38, "the_cell's_moment_μB": 2, "moment_on_the_guest_μB": 1.63, "highest_filled_orbital": {"eV": 1.73, "percent_on_the_guest": 56}, "lowest_empty_orbital": {"eV": 5.11, "percent_on_the_guest": 15}}}}}, "structure": {"host": {"relaxed_in": "r²SCAN", "relaxed_by": "our DFT code", "cell": {"a": 11.845, "b": 3.271, "c": 5.736, "beta": 118.34}, "sites": [["Y", "2a", 0, 0, 0], ["Al", "2a", 0.2359, 0, 0.8852], ["Al", "2a", 0.4979, 0, 0.4855], ["Al", "2a", 0.7508, 0, 0.414], ["N", "2a", 0.053, 0, 0.6809], ["N", "2a", 0.3036, 0, 0.2896], ["N", "2a", 0.5731, 0, 0.2669], ["N", "2a", 0.7878, 0, 0.784]], "starting_structure": "an ordered model of a disordered alloy, made by putting other elements into a structure from the Materials Project or the Crystallography Open Database and relaxing it with the learned potential PET-OMat"}, "defect_in_r²SCAN": {"supercell_vectors_Å": [[0.0, -9.812, 0.0], [9.133, 0.0, 5.029], [-8.634, -4.906, 5.067]], "the_16_nearest_atoms_from_the_guest_by_charge_Å": {"+2": [["N", -1.58, -0.01, 0.88], ["N", 0.78, 1.81, -0.31], ["N", 0.78, -1.82, -0.31], ["N", -1.42, 0.0, 2.28], ["Y", -2.14, -1.49, -1.46], ["Y", -2.15, 1.49, -1.46], ["Al", 0.89, 1.65, -2.34], ["Al", 0.9, -1.66, -2.34], ["Al", 2.48, 1.65, 0.87], ["Al", 2.48, -1.65, 0.86], ["N", 2.5, -0.01, 1.85], ["N", 1.8, 0.0, -2.74], ["Y", 0.75, -0.01, 3.21], ["Al", -0.35, 3.31, 0.44], ["Al", -0.35, -3.31, 0.44], ["N", -0.8, 1.65, -3.22]], "+1": [["N", -1.81, 0.0, -0.61], ["N", 0.95, -1.71, -0.74], ["N", 0.95, 1.71, -0.74], ["N", -0.86, 0.0, 1.92], ["N", 2.71, 0.0, 1.31], ["Y", 1.16, 0.0, 2.89], ["Al", 2.68, 1.64, 0.34], ["Al", 2.68, -1.65, 0.34], ["Y", -1.95, -1.6, -2.1], ["Y", -1.96, 1.6, -2.09], ["Al", -0.13, -3.3, -0.03], ["Al", -0.13, 3.3, -0.03], ["Al", -1.64, 1.69, 2.39], ["Al", -1.64, -1.69, 2.39], ["Al", -3.35, 0.0, 0.46], ["Al", 1.15, 1.63, -2.78]], "0, not settled": [["N", -1.85, 0.0, -0.72], ["N", -0.92, -0.01, 1.92], ["N", 0.91, 1.82, -0.86], ["N", 0.91, -1.83, -0.85], ["N", 2.61, -0.01, 1.17], ["Y", 1.11, -0.01, 2.81], ["Al", 2.58, 1.66, 0.22], ["Al", 2.58, -1.68, 0.22], ["Al", -0.16, 3.29, -0.14], ["Al", -0.16, -3.3, -0.14], ["Al", -1.68, 1.68, 2.31], ["Al", -1.68, -1.69, 2.31], ["Y", -1.99, 1.6, -2.16], ["Y", -1.99, -1.61, -2.16], ["Al", -3.36, 0.0, 0.36], ["Al", 1.11, 1.65, -2.84]], "-1, not settled": [["N", -2.0, -0.01, -0.68], ["N", 1.02, 1.85, -0.69], ["N", 1.02, -1.86, -0.69], ["N", -0.86, 0.0, 2.09], ["Y", 1.17, -0.01, 2.88], ["N", 2.8, -0.01, 1.37], ["Al", 2.67, 1.65, 0.39], ["Al", 2.67, -1.66, 0.39], ["Y", -1.9, 1.61, -2.01], ["Y", -1.9, -1.62, -2.01], ["Al", -0.08, 3.29, 0.04], ["Al", -0.08, -3.29, 0.04], ["Al", 1.19, 1.66, -2.67], ["Al", 1.19, -1.66, -2.67], ["Al", -1.62, 1.65, 2.47], ["Al", -1.62, -1.66, 2.47]], "-2, not settled": [["N", -2.03, 0.01, -0.62], ["N", 1.18, -1.88, -0.71], ["N", 1.17, 1.9, -0.71], ["N", -0.84, 0.02, 2.19], ["Y", -1.74, -1.59, -1.95], ["Y", -1.74, 1.61, -1.94], ["Y", 1.22, 0.01, 2.87], ["Al", 2.75, -1.63, 0.43], ["Al", 2.75, 1.65, 0.42], ["N", 2.9, 0.01, 1.42], ["Al", 0.03, -3.24, 0.06], ["Al", 0.03, 3.27, 0.06], ["Al", 1.27, -1.63, -2.63], ["Al", 1.27, 1.66, -2.63], ["Al", -3.34, 0.01, 0.57], ["Al", -1.56, -1.64, 2.53]]}}}, "notes": {"on all the methods": ["Charges from +2 to −4 were calculated, in a supercell of 72 atoms whose images lie 9.8 Å apart. There, at one mean-value k-point, away from Γ, VASP relaxed 212 defect structures with PBEsol, and then, with r²SCAN, the best at each charge that the defect held. A relaxation stops, often at its first step in the second functional, once it is predicted to gain under 4 meV more in the first or 8 meV in the second (16 after its first step), and that gain is counted. One that runs out of steps may have up to 50 meV left. The size correction (after Kumagai and Oba) uses a static permittivity of 9.7 to 11.6 by axis. Of the structures in PBEsol, 44 began from random distortions on the reported site, at charges of +2, +1, 0, −1, −2, −3 and −4. Where PBEsol left other forms near the best there, the lowest few were relaxed in r²SCAN too. Last, 15 in PBEsol began from the best structure of a nearby charge. That stage found no clearly lower state that is counted. Since the first supercell's size can decide between close structures, one more of them, at a charge of +2, was relaxed in r²SCAN in a larger one too. No clearly lower state came of that. Each of three sites of Al had its own search through the charges. The numbers here are for the site Al3, on which the defect costs least in r²SCAN, to within 0.1 eV, in mid-gap.", "The levels on the other sites are only for information, and are from r²SCAN's energies in the first supercell, counted from HSE06's valence-band top.", "An electron that might trap itself beside it wasn't sought.", "Only the nearest neighbours are listed, so longer bonds may be left out.", "An element's sites are numbered in the order in which the structure lists them.", "Every value leaves out spin–orbit coupling, which in r²SCAN hardly changes the host's gap.", "The host was relaxed with its symmetry kept. On a coarser k-mesh that both codes took, VASP's gap with the supercell's PAW files differs from our DFT code's in HSE06 by −0.021 eV (−0.6%), and in DD-RSH-CAM by −0.032 eV (−0.8%).", "DD-RSH-CAM's share of exact exchange comes from the electronic permittivity in r²SCAN, and wasn't made self-consistent. Fitted to the screening in the random-phase approximation on r²SCAN's bands, its inverse range is 1.39 Å⁻¹.", "The search can still miss a lower structure. In 91 settled defects of a random sample, twelve further random starting structures at each charge that they held lowered the least energy at some Fermi level by over 0.1 eV in 11, in r²SCAN's first supercell. The median of those falls was 0.4 eV (17% of the gap), and the largest 1.9 eV. Counting unstable charges too, 27 of 424 states fell by over 0.1 eV. This record's values include no such further random structures.", "To scale any error here, 0.1 eV is 2.7% of this crystal's gap in HSE06. The tests and other runs of ours that the methods' notes cite mostly used earlier builds of the programs."], "on r²SCAN": ["Aligned by the mean electrostatic potential, HSE06's valence-band top lies 0.67 eV below r²SCAN's, and its conduction-band bottom 0.05 eV above r²SCAN's, whose gap is 2.99 eV with the supercell's settings. Unless it is said below, a deep level stays put while those edges move, so its depth changes by that edge's shift.", "With r²SCAN, VASP also relaxed the states that are stable or nearly so in a larger supercell, of 144 atoms whose images lie 12.4 Å apart, and corrected them likewise. That changed their energies by +0.05 eV at +2, +0.01 eV at +1, −0.02 eV at 0, +0.01 eV at −1, +0.05 eV at −2 and +0.12 eV at −3. The results include those changes, while the structures and the relaxation that follows a capture are the first cell's. Any other charge takes the change of the nearest one that was repeated. Counting from the valence-band top, the first cell alone gave (+2/+1) at 0.79 eV; (+1/0) at 1.53 eV; (0/−1) at 2.30 eV; (−1/−2) at 3.07 eV; (−2/−3) at 3.66 eV.", "At a charge of 0, with two unpaired electrons and 71% of the atoms' spin on one Rh, it has 4 N at 1.98 to 2.22 Å, where Al had 4 N at 1.86 to 2.00 Å. At a charge of −1, with three unpaired electrons and 74% of the atoms' spin on one Rh, it has 4 N at 2.11 to 2.26 Å, where Al had 4 N at 1.86 to 2.00 Å. At a charge of +1, with one unpaired electron and 66% of the atoms' spin on one Rh, it has 4 N at 1.91 to 2.11 Å, where Al had 4 N at 1.86 to 2.00 Å. At a charge of +2, it has 3 N at 1.81 to 2.00 Å, where Al had 4 N at 1.86 to 2.00 Å (of which 1 N is now 2.69 Å away), and lies 0.6 Å off the site, and one N atom has moved 1.3 Å off its site, and two N have formed a bond of 1.41 Å. At a charge of −2, with two unpaired electrons and 80% of the atoms' spin on one Rh, it has 4 N at 2.12 to 2.35 Å, where Al had 4 N at 1.86 to 2.00 Å.", "At a charge of −4 it or the atoms near it can rearrange, but the best such structure that was found misses being stable by 0.41 eV where it comes nearest: it has 2 N at 2.10 Å and 2 Al at 2.49 Å, where Al had 4 N at 1.86 to 2.00 Å (of which 2 N are now 3.13 to 3.71 Å away), and lies 1.1 Å off the site, and one N atom has moved 0.9 Å away from the defect's site.", "These energies put the crystal 276 meV per atom above its competing phases of other formulas, so it is taken as level with them, which narrows the chemical potentials' range or fixes them.", "At a charge of +1 the defect can capture an electron from the conduction-band bottom, which frees 2.21 eV. The atoms then move, by 1.5 amu^½ Å in mass-weighted distance, and give 0.60 eV to phonons, so the emission peaks at 1.61 eV. Of that relaxation, 0.20 eV is the correction for the cell's size, mostly for the ions' polarisation beyond it. The motion and its forces are only those within the cell. By the forces that set off that motion, the phonons' mean energy is 71 meV, and so the Huang–Rhys factor is 8.4. That makes the band 0.49 eV wide at half its height in the cold, and 0.52 eV at 300 K. The two states' parabolas cross 1.1 eV up, which is the classical barrier to capture without light. Any error in HSE06's gap passes into these energies. Stiff modes rule the phonons' mean energy, so the Huang–Rhys factor is a lower bound. This isn't the light of a transition within Rh's own d or f shells, which wasn't calculated. In our tests of an earlier version of this method in GaN, emission peaks were 0.15 to 0.9 eV too low, or 4 to 26% of its gap.", "Where Rh has a partly filled d or f shell, its levels are less sure, since r²SCAN misplaces such a shell. The spin isn't settled, since in the first supercell, with no unpaired electrons the charge of 0 lies only about 0.14 eV higher than with two; and with one unpaired electron the charge of −1 lies only about 0.09 eV higher than with three; and with no unpaired electrons the charge of −2 lies only about 0.15 eV higher than with two.", "N₂ is taken as no richer than at 1000 K and 1 bar, and all else is at 0 K. No growth is in equilibrium with so unstable a crystal. ", "The size correction reaches 2.5 eV in the first supercell, so the energy at a charge of −4 is less sure. HSE06 often makes so wide a gap too narrow, by a few tenths of an eV or, in the widest, by over 2 eV, so levels may lie further from one edge or both than is given, and one just inside the true gap may be missed. The edges' error also passes into the formation energies of charged states, and of those with a shallow or localised carrier.", "The chemical potentials rest on energies at 0 K in r²SCAN, by our DFT code, of the elements, the host and any competing phases, each relaxed within its symmetry and searched for lower magnetic states in small cells. Those phases were picked from lists of known and predicted crystals by earlier calculations and learned potentials' estimates, so one may have been missed. Unmeasured cells that seem to be only the host with a little of the guest weren't counted."], "on HSE06": ["Our DFT code then relaxed the perfect cell and ten of the defect's structures in HSE06, on the same lattice. The perfect cell's atoms moved by up to 0.01 Å, which gained 0.02 eV, and the defect's structures were given the same moves beforehand. The valence-band top and the gap of 3.73 eV are HSE06's by our DFT code for the crystal's own cell, whose atoms were relaxed likewise, but on a k-mesh and with its symmetry kept. That widened the gap by 0.02 eV.", "At each structure's end our DFT code searched for a lower electronic state, with the net spin free. The atoms were held in that search, so it can miss a state that is lower only once they have moved. For the states that count it found none more than 0.03 eV lower.", "With r²SCAN, VASP also relaxed the states that are stable or nearly so in a larger supercell, of 144 atoms whose images lie 12.4 Å apart, and corrected them likewise. That changed their energies by +0.05 eV at +2, +0.01 eV at +1, −0.02 eV at 0, +0.01 eV at −1, +0.05 eV at −2 and +0.12 eV at −3. HSE06 wasn't run in that cell, and its energies at those charges are given the same changes. Any other charge takes the change of the nearest one that was repeated.", "As the Fermi level rises through the gap, the defect's charge goes from +2 to +1, then 0, then −1, then −2. (+2/+1) lies 0.80 eV above the valence-band top and 2.93 eV below the conduction-band bottom. (+1/0) lies 1.28 eV above the valence-band top and 2.45 eV below the conduction-band bottom. (0/−1) lies 2.14 eV above the valence-band top and 1.59 eV below the conduction-band bottom. (−1/−2) lies 3.01 eV above the valence-band top and 0.72 eV below the conduction-band bottom.", "Counting from the valence-band top, the study from r²SCAN's energies, in HSE06's gap of 3.71 eV on r²SCAN's structure, has (+2/+1) at 0.75 eV; (+1/0) at 1.50 eV; (0/−1) at 2.33 eV; (−1/−2) at 3.10 eV.", "At a charge of 0, with two unpaired electrons and 64% of the atoms' spin on one Rh, it has 4 N at 1.96 to 2.19 Å, where Al had 4 N at 1.86 to 2.00 Å. At a charge of +1, with one unpaired electron and 57% of the atoms' spin on one Rh, it has 4 N at 1.89 to 2.08 Å, where Al had 4 N at 1.86 to 2.00 Å. At a charge of −1, with three unpaired electrons and 67% of the atoms' spin on one Rh, it has 4 N at 2.12 to 2.23 Å, where Al had 4 N at 1.86 to 2.00 Å. At a charge of +2, it has 3 N at 1.79 to 1.98 Å, where Al had 4 N at 1.86 to 2.00 Å (of which 1 N is now 2.67 Å away), and lies 0.6 Å off the site, and one N atom has moved 1.3 Å off its site, and two N have formed a bond of 1.41 Å. At a charge of −2, with two unpaired electrons and 74% of the atoms' spin on one Rh, it has 4 N at 2.13 to 2.34 Å, where Al had 4 N at 1.86 to 2.00 Å.", "At a charge of −4 it can rearrange, but the best such structure that was found misses being stable by 0.39 eV where it comes nearest: it has 2 N at 2.07 Å and 2 Al at 2.51 Å, where Al had 4 N at 1.86 to 2.00 Å (of which 2 N are now 3.17 to 3.70 Å away), and lies 1.2 Å off the site, and one N atom has moved 0.9 Å away from the defect's site.", "The defect's own relaxation in HSE06 gained 0.04 eV at +2, 0.04 eV at +1, 0.03 eV at 0, 0.03 eV at −1, 0.02 eV at −2, 0.02 eV at −3 and 0.04 eV at −4.", "At a charge of −1 the defect can capture a hole from the valence-band top, which frees 2.14 eV. The atoms then move, by 2.3 amu^½ Å in mass-weighted distance, and give 0.73 eV to phonons, so the emission peaks at 1.41 eV. Of that relaxation, 0.19 eV is the correction for the cell's size, mostly for the ions' polarisation beyond it. The motion and its forces are only those within the cell. By the forces that set off that motion, the phonons' mean energy is 64 meV, and so the Huang–Rhys factor is 11. That makes the band 0.51 eV wide at half its height in the cold, and 0.55 eV at 300 K. The two states' parabolas cross 0.68 eV up, which is the classical barrier to capture without light. Any error in HSE06's gap passes into these energies. Stiff modes rule the phonons' mean energy, so the Huang–Rhys factor is a lower bound. This isn't the light of a transition within Rh's own d or f shells, which wasn't calculated. This hybrid's light, as it's calculated here, wasn't checked against measurement.", "Where Rh has a partly filled d or f shell, its levels are less sure, since its starting structures and spins come from semilocal functionals, and a hybrid too can misplace such a shell.", "HSE06 often makes so wide a gap too narrow, by a few tenths of an eV or, in the widest, by over 2 eV, so levels may lie further from one edge or both than is given, and one just inside the true gap may be missed."], "on DD-RSH-CAM": ["Our DFT code then relaxed the perfect cell and ten of the defect's structures in DD-RSH-CAM, on the same lattice. The perfect cell's atoms moved by up to 0.01 Å, which gained 0.03 eV, and the defect's structures were given the same moves beforehand. The valence-band top and the gap of 4.26 eV are DD-RSH-CAM's by our DFT code for the crystal's own cell, whose atoms were relaxed likewise, but on a k-mesh and with its symmetry kept. That widened the gap by 0.04 eV. DD-RSH-CAM's share of exact exchange falls from 100% at short range to 20% at long range, which is the inverse of the crystal's electronic permittivity, and is half way between at 0.3 Å.", "At each structure's end our DFT code searched for a lower electronic state, with the net spin free. The atoms were held in that search, so it can miss a state that is lower only once they have moved. For the states that count it found none more than 0.03 eV lower.", "With r²SCAN, VASP also relaxed the states that are stable or nearly so in a larger supercell, of 144 atoms whose images lie 12.4 Å apart, and corrected them likewise. That changed their energies by +0.05 eV at +2, +0.01 eV at +1, −0.02 eV at 0, +0.01 eV at −1, +0.05 eV at −2 and +0.12 eV at −3. DD-RSH-CAM wasn't run in that cell, and its energies at those charges are given the same changes. Any other charge takes the change of the nearest one that was repeated.", "As the Fermi level rises through the gap, the defect's charge goes from +2 to +1, then 0, then −1, then −2. (+2/+1) lies 1.12 eV above the valence-band top and 3.14 eV below the conduction-band bottom. (+1/0) lies 1.49 eV above the valence-band top and 2.77 eV below the conduction-band bottom. (0/−1) lies 2.30 eV above the valence-band top and 1.96 eV below the conduction-band bottom. (−1/−2) lies 3.58 eV above the valence-band top and 0.68 eV below the conduction-band bottom.", "Counting from the valence-band top, the study from r²SCAN's energies, in HSE06's gap of 3.7 eV, has (+2/+1) at 0.75 eV; (+1/0) at 1.50 eV; (0/−1) at 2.33 eV; (−1/−2) at 3.10 eV. That puts (+2/+1) 2.96 eV, (+1/0) 2.21 eV, (0/−1) 1.38 eV and (−1/−2) 0.61 eV below HSE06's conduction-band bottom.", "At a charge of 0, with two unpaired electrons and 71% of the atoms' spin on one Rh, it has 4 N at 1.95 to 2.20 Å, where Al had 4 N at 1.86 to 2.00 Å. At a charge of +1, with one unpaired electron and 63% of the atoms' spin on one Rh, it has 4 N at 1.90 to 2.09 Å, where Al had 4 N at 1.86 to 2.00 Å. At a charge of −1, with three unpaired electrons and 72% of the atoms' spin on one Rh, it has 4 N at 2.14 to 2.24 Å, where Al had 4 N at 1.86 to 2.00 Å. At a charge of +2, it has 3 N at 1.77 to 1.98 Å, where Al had 4 N at 1.86 to 2.00 Å (of which 1 N is now 2.65 Å away), and lies 0.6 Å off the site, and one N atom has moved 1.3 Å off its site, and two N have formed a bond of 1.41 Å. At a charge of −2, with two unpaired electrons and 81% of the atoms' spin on one Rh, it has 4 N at 2.18 to 2.37 Å, where Al had 4 N at 1.86 to 2.00 Å.", "At a charge of −4 it can rearrange, but the best such structure that was found misses being stable by 0.65 eV where it comes nearest: it has 2 N at 2.07 Å and 2 Al at 2.52 Å, where Al had 4 N at 1.86 to 2.00 Å (of which 2 N are now 3.22 to 3.73 Å away), and lies 1.2 Å off the site, and one N atom has moved 0.9 Å away from the defect's site.", "The defect's own relaxation in DD-RSH-CAM gained 0.07 eV at +2, 0.06 eV at +1, 0.04 eV at 0, 0.05 eV at −1, 0.05 eV at −2, 0.05 eV at −3 and 0.08 eV at −4.", "At a charge of −1 the defect can capture a hole from the valence-band top, which frees 2.30 eV. The atoms then move, by 2.0 amu^½ Å in mass-weighted distance, and give 0.79 eV to phonons, so the emission peaks at 1.52 eV. Of that relaxation, 0.19 eV is the correction for the cell's size, mostly for the ions' polarisation beyond it. The motion and its forces are only those within the cell. By the forces that set off that motion, the phonons' mean energy is 62 meV, and so the Huang–Rhys factor is 13. That makes the band 0.52 eV wide at half its height in the cold, and 0.57 eV at 300 K. The two states' parabolas cross 0.73 eV up, which is the classical barrier to capture without light. Any error in DD-RSH-CAM's gap passes into these energies. Stiff modes rule the phonons' mean energy, so the Huang–Rhys factor is a lower bound. This isn't the light of a transition within Rh's own d or f shells, which wasn't calculated. This hybrid's light, as it's calculated here, wasn't checked against measurement.", "Where Rh has a partly filled d or f shell, its levels are less sure, since its starting structures and spins come from semilocal functionals, and a hybrid too can misplace such a shell."]}, "run_times": ["HSE06 single point, with a search for lower states, in our DFT code, 2 runs (72 atoms): 175 to 940 s each on 8 vCPUs (AMD EPYC, Intel Xeon).", "HSE06 relaxation, with a search for lower states, in our DFT code, 11 runs (72 atoms): 117 to 4,835 s each on 8 vCPUs (AMD EPYC, Intel Xeon).", "HSE06 band edges of the host in our DFT code (8 atoms): 15 s on 16 vCPUs (AMD EPYC).", "HSE06 relaxation of the host's own cell in our DFT code (8 atoms): 34 s on 8 vCPUs (AMD EPYC).", "HSE06 band edges of the host in our DFT code (8 atoms): 35 s on 8 vCPUs (Intel Xeon).", "DD-RSH-CAM single point, with a search for lower states, in our DFT code, 2 runs (72 atoms): 261 to 949 s each on 8 vCPUs (AMD EPYC, Intel Xeon).", "DD-RSH-CAM relaxation, with a search for lower states, in our DFT code, 11 runs (72 atoms): 179 to 6,004 s each on 8 vCPUs (AMD EPYC, Intel Xeon).", "DD-RSH-CAM band edges of the host in our DFT code (8 atoms): 25 s on 16 vCPUs (AMD EPYC).", "DD-RSH-CAM relaxation of the host's own cell in our DFT code (8 atoms): 42 s on 8 vCPUs (AMD EPYC).", "DD-RSH-CAM band edges of the host in our DFT code (8 atoms): 39 s on 8 vCPUs (AMD EPYC).", "HSE06 single point of a reference in our DFT code, 2 runs (1 atoms): 12 to 35 s each on 8 vCPUs (AMD EPYC).", "r²SCAN single point, with a search for lower states, in our DFT code, 6 runs (72 atoms): 29 to 149 s each on 8 vCPUs (AMD EPYC, Intel Xeon).", "r²SCAN single point of a reference in our DFT code, 2 runs (1 atoms): 3 to 5 s each on 8 vCPUs (AMD EPYC, Intel Xeon).", "G₀W₀ of the host in our DFT code (8 atoms): 34 s on 16 vCPUs (Intel Xeon).", "G₀W₀ of a doped supercell in our DFT code (72 atoms): 33 s on 16 vCPUs (Intel Xeon)."]}